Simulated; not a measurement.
{"formula": "BaAl(BO3)F2", "space_group": "P-62c", "property": "lattice thermal conductivity", "of": {"temperature_K": 300}, "method": {"name": "the phonons' Boltzmann equation with three-phonon, four-phonon and isotope scattering, and wave-like tunnelling between branches, on forces from r²SCAN", "program": "The DFT code, phono3py 4.13 and FourPhonon 1.3, with our own scripts for the force constants", "known_error": "In our test of r²SCAN near 300 K on 44 crystals that are bonded in three dimensions, it lay typically 13% above single crystals' measured values and 50% above polycrystals', and one in ten was off by a factor of 2."}, "notes": ["The conductivity is a mean over directions, for the perfect lattice as it is at 0 K, whether or not that survives to this temperature.", "The force constants were fitted to the forces in 84 randomly displaced supercells, with Born charges found by perturbation theory with r²SCAN.", "The strongest bonds set the cubic forces' share, which says little of a loosely held atom.", "The carriers' medians are weighted by the heat that each mode carries, and that of the free path needn't be the product of the other two. These medians follow whichever modes still carry the heat, so more scattering can raise them.", "Branches are counted from the lowest at each wavevector.", "The phonons' mesh has 405 wavevectors, and a listed mode's share of the heat is that of all its equivalent wavevectors together. The modes nearest Γ also stand for the longer waves that the mesh misses, so their shares, and those of the lowest frequencies, depend on the mesh.", "Tunnelling between branches is in the conductivity, and is left out of the shares of the heat and of the medians.", "The grains' walls are taken to scatter every phonon. The values by axis within one grain have the bulk crystal's tunnelling.", "Wavevectors q are in the reciprocal axes of the conventional cell.", "The remaining notes are on the crystal's structure and ground state.", "The gap in r²SCAN is typically 20 to 30% too narrow, by our tests."], "structure": {"cell": {"a": 4.887, "c": 9.372}, "sites": [["Ba", "2a", 0, 0, 0], ["Al", "2c", "1/3", "2/3", 0.25], ["B", "2d", "2/3", "1/3", 0.25], ["O", "6h", 0.3829, 0.0555, 0.25], ["F", "4f", "1/3", "2/3", 0.0538]], "relaxed_in": "r²SCAN", "starting_structure": "a calculated one from the Materials Project"}, "values": {"conductivity_W_per_m_K": 3.1, "conductivity_by_axis_W_per_m_K": {"a": 3.2, "b": 3.2, "c": 2.7}, "isotopically_pure_conductivity_W_per_m_K": 3.1, "conductivity_in_100_nm_grains_W_per_m_K": 2.5, "conductivity_by_axis_within_one_100_nm_grain_W_per_m_K": {"a": 2.7, "b": 2.7, "c": 2.0}, "frequency_below_which_heat_is_carried_in_100_nm_grains_cm-1": {"50%": 80, "90%": 405}, "percent_of_heat_by_the_lowest_three_branches_in_100_nm_grains": 46, "lattice_thermal_diffusivity_mm2_per_s": 1.3, "isochoric_heat_capacity_MJ_per_m3_K": 2.37, "heat_carriers": {"median_free_path_nm": 15, "median_speed_km_per_s": 2.6, "median_lifetime_ps": 5.9, "percent_of_heat_capacity_that_carries_half_the_heat": 1.3}, "frequency_below_which_heat_is_carried_cm-1": {"50%": 67, "90%": 363}, "percent_of_heat_by_frequency_cm-1": {"0 to 50": 30, "50 to 100": 42, "100 to 150": 7, "150 to 200": 2, "200 to 250": 0, "250 to 300": 2, "300 to 350": 7, "350 to 400": 3, "400 to 450": 2, "450 to 500": 3, "over 500": 3}, "percent_of_heat_by_branch": {"1": 18, "2": 19, "3": 17, "4": 4, "5": 13, "6": 6, "7 to 48": 24}, "modes_that_carry_the_most_heat": [{"branch": 3, "at": "q = (1/9, 0, 1/5)", "equivalent_wavevectors": 12, "frequency_cm-1": 59, "speed_km_per_s": 4.8, "lifetime_ps": 6.8, "percent_of_heat": 5.3}, {"branch": 3, "at": "q = (1/9, 0, 0)", "equivalent_wavevectors": 6, "frequency_cm-1": 50, "speed_km_per_s": 5.2, "lifetime_ps": 8.1, "percent_of_heat": 4.7}, {"branch": 2, "at": "q = (1/9, 0, 1/5)", "equivalent_wavevectors": 12, "frequency_cm-1": 34, "speed_km_per_s": 2.9, "lifetime_ps": 14, "percent_of_heat": 4.2}, {"branch": 1, "at": "q = (1/9, 0, 1/5)", "equivalent_wavevectors": 12, "frequency_cm-1": 33, "speed_km_per_s": 2.6, "lifetime_ps": 17, "percent_of_heat": 4.0}, {"branch": 2, "at": "q = (1/9, 0, 0)", "equivalent_wavevectors": 6, "frequency_cm-1": 27, "speed_km_per_s": 3.0, "lifetime_ps": 21, "percent_of_heat": 4.0}, {"branch": 1, "at": "q = (1/9, 0, 0)", "equivalent_wavevectors": 6, "frequency_cm-1": 27, "speed_km_per_s": 3.0, "lifetime_ps": 21, "percent_of_heat": 4.0}, {"branch": 3, "at": "q = (0, 0, 1/5)", "equivalent_wavevectors": 2, "frequency_cm-1": 33, "speed_km_per_s": 4.5, "lifetime_ps": 31, "percent_of_heat": 3.8}, {"branch": 5, "at": "q = (1/9, 0, 2/5)", "equivalent_wavevectors": 12, "frequency_cm-1": 78, "speed_km_per_s": 3.9, "lifetime_ps": 5.9, "percent_of_heat": 2.5}], "heat_capacity_weighted_anharmonic_linewidth_percent_of_frequency": 2.2, "cubic_forces_at_classical_thermal_displacements_percent_of_harmonic": 14, "four_phonon_percent_of_heat_carrying_phonons_scattering": 13, "tunnelling_percent_of_conductivity": 7}, "ground_state": {"method": "r²SCAN", "program": "dft", "energy_above_hull_meV_per_atom": 0, "magnetic_order": "none"}, "notes_on_the_results": {"notes": ["The conductivity would be 17% higher without four-phonon scattering, and unchanged in the relaxation-time approximation.", "Our own correction for the longest sound waves, which phono3py's mesh samples poorly, gives 13% of the conductivity.", "Tunnelling isn't calculated again for the mean values without four-phonon scattering, with one isotope of each element and in grains, but is held at 0.22 W/(m K).", "By the fitted force constants, the lowest optical mode at Γ is 80 cm⁻¹, moving the atoms mostly perpendicular to c, with 96% of its kinetic energy on Ba; and the lowest mode of the waves that double the cell, at A, is 53 cm⁻¹, moving the atoms mostly perpendicular to c, with 64% of its kinetic energy on Ba, 14% on O and 12% on F.", "A separate calculation of its harmonic spectrum, by frozen waves, found no imaginary mode at its own wavevectors."]}, "run_times": {"this_property": ["Drawing of randomly displaced supercells: 2 s on 4 vCPUs (Intel Xeon).", "r²SCAN single point, 72 runs: from 8 s (80 atoms, 4 k-points) to 17 s (80 atoms, 2×2×2 k-mesh) on 16 vCPUs (AMD EPYC), summing to 14 min.", "r²SCAN single point, 16 runs (48 atoms): from 14 s (6 k-points) to 22 s (2×2×2 k-mesh) on 4 vCPUs (AMD EPYC), summing to 4.8 min.", "r²SCAN DFPT permittivity and Born charges with their ground state (16 atoms, 75 k-points, further k-points of its own for the field's response): 10 s on 16 vCPUs (AMD EPYC).", "phono3py and FourPhonon, phonon Boltzmann transport with three-phonon scattering and randomly sampled four-phonon processes, after a fit of force constants to given forces (16 atoms, 405 three-phonon q-points): 2.2 min on 16 vCPUs (AMD EPYC).", "Together these used 4.7 vCPU-hours."]}}